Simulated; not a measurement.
{"formula": "YbYV2O8", "space_group": "I-4m2", "property": "relaxed structure and formation energy", "method": {"name": "r²SCAN", "program": "dft", "known_error": "On oxides and halides in our tests, it missed measured formation enthalpies by 0.07 eV per atom and volumes by 1% on average. Its competing phases and elements may have used any of our builds. Put on one zero, their energies agreed within 0.13 meV per atom in nine of ten, but about one magnetic run in fifty ended in another state."}, "notes": ["A learned potential took the relaxation's first steps, and DFT finished it. No distortion of lower symmetry was looked for, except any that an order of spins or orbitals brings, so the crystal may be unstable against one.", "The values with spin–orbit coupling rest on a further run, with no atom moved and the spins started along c. All the others leave it out.", "The hull is built from a list of measured and predicted phases of these elements, in the same method. Most of those were relaxed by a learned potential and then loosely by DFT, which in a few left the potential's cell as it was.", "In our tests the cohesive energies of 22 transition metals missed by 0.4 eV per atom on average, and a compound carries its elements' errors in proportion.", "A label such as V1 counts that element's sites, in the structure's order.", "The formation energy is relative to fcc Yb, hcp Y (ferromagnetic in r²SCAN, unlike the real metal; the moments lower that metal by about 40 meV per Y atom), bcc V and O₂ molecules.", "Our list of phases has no other structure of this formula, so none was compared.", "r²SCAN binds trivalent Yb too weakly, by about 0.6 eV for each Yb atom beyond its usual error, and divalent YbCl₂ by 0.4, in our tests against measurement. It also puts Yb's filled 4f levels too high, which narrows the gap of a compound of divalent Yb or closes it.", "Its gap is called direct or indirect in the zone of the magnetic cell, which is twice as large as the crystal's primitive cell and folds its bands.", "Beside the open 4f shell of trivalent Ce, Eu or Yb, the gap in r²SCAN usually opens at the 4f levels, and was 4 to 8 times too narrow in our tests on five oxides.", "With spin–orbit coupling a gap in r²SCAN is usually too narrow, so it needn't be nearer the real one than the gap without.", "r²SCAN can choose the wrong magnetic order, or give one to a crystal that really has none."], "caution": "Some of these results are doubtful; see the notes after them.", "structure": {"cell": {"a": 7.089, "c": 6.255}, "sites": [["Yb", "2a", 0, 0, 0], ["Y", "2c", 0, 0.5, 0.25], ["V", "2b", 0, 0, 0.5], ["V", "2d", 0, 0.5, 0.75], ["O", "8i", 0.184, 0, 0.6755], ["O", "8i", 0.314, 0, 0.0765]], "relaxed_in": "r²SCAN", "before_relaxation": {"source": "a guess, made by putting other elements into another crystal's structure, and relaxing or resizing it with learned potentials", "space_group": "I-4m2", "cell": {"a": 7.093, "c": 6.255}, "sites": [["Yb", "2a", 0, 0, 0], ["Y", "2c", 0, 0.5, 0.25], ["V", "2b", 0, 0, 0.5], ["V", "2d", 0, 0.5, 0.75], ["O", "8i", 0.1844, 0, 0.6771], ["O", "8i", 0.3126, 0, 0.0764]]}}, "values": {"formation_energy_eV_per_atom": -3.183, "energy_above_hull_meV_per_atom": 1, "cohesive_energy_eV_per_atom": 6.37, "band_gap_eV": 1.0, "gap_is_direct": false, "least_direct_gap_eV": 1.02, "density_g_per_cm3": 5.2, "volume_Å3_per_atom": 13.1, "magnetic_order": "antiferromagnetic", "kind_of_order_is_decided_in_this_method": false, "net_moment_μB_per_formula_unit": 0.0, "formation_energy_with_spin_orbit_eV_per_atom": -3.193, "band_gap_with_spin_orbit_eV": 0.74, "dimensions_of_bonding": 3, "is_polar": false, "nearest_neighbours_Å": {"V–O": 1.7, "Yb–O": 2.28, "Y–O": 2.29}, "neighbours": {"Yb": "8 O (4 at 2.28 and 4 at 2.41 Å) [distorted YbO₈ triangular dodecahedron]", "Y": "8 O (4 at 2.29 and 4 at 2.43 Å)", "V1": "4 O at 1.70 Å [VO₄ tetrahedron, angles 100 to 114°]", "V2": "4 O at 1.71 Å [VO₄ tetrahedron, angles 101 to 114°]", "O1": "1 V at 1.70 Å, 1 Y at 2.29 Å and 1 Yb at 2.41 Å", "O2": "1 V at 1.71 Å, 1 Yb at 2.28 Å and 1 Y at 2.43 Å"}, "shortest_distances_of_other_pairs_Å": {"Yb–V": 3.13, "Y–V": 3.13, "Yb–Y": 3.87, "V–V": 3.87}, "lowest_mixture_of_other_formulas": [{"formula": "Yb3YV4O16", "space_group": "C222", "share_of_atoms": 0.667, "formation_energy_eV_per_atom": -3.129, "structure_is_by_analogy": true}, {"formula": "YVO4", "space_group": "I4_1/amd", "share_of_atoms": 0.333, "formation_energy_eV_per_atom": -3.294, "structure_is_from": "the Materials Project"}], "energy_above_that_mixture_meV_per_atom": 1}, "notes_on_the_results": {"notes": ["Through its 8 O, Yb shares edges with 4 Y and 2 V, and corners with 4 V. Through its 8 O, Y shares edges with 4 Yb and 2 V, and corners with 4 V. Through its 4 O, V1 shares edges with 2 Yb, and corners with 4 Y. Through its 4 O, V2 shares edges with 2 Y, and corners with 4 Yb.", "The relaxed crystal is itself among the listed phases, one built by analogy with a form of GdYV₂O₈.", "The magnetic order is undecided, since the states that were compared may fill their orbitals differently."]}, "run_times": {"relaxation_and_ground_state": ["The learned potential PET-OMat, first guess at the structure, which DFT may not use (12 atoms): 9 s on 4 vCPUs (AMD EPYC).", "r²SCAN single point, 13 runs: from 22 s (12 atoms, 5×5×5 k-mesh, light settings) to 11 min (24 atoms, 54 k-points, spin-polarised, light settings) on 4 vCPUs (Intel Xeon), summing to 26 min.", "r²SCAN single point, 4 runs (spin-polarised): from 20 s (24 atoms, 64 k-points, light settings) to 26 s (12 atoms, 576 k-points) on 16 vCPUs (AMD EPYC), summing to 90 s.", "r²SCAN relaxation, 2 runs (12 atoms, spin-polarised): 75 s (256 k-points, 5 steps) and 97 s (108 k-points, 13 steps) on 16 vCPUs.", "r²SCAN single point, 2 runs (24 atoms, spin-polarised): 8 s (64 k-points, light settings) and 32 s (120 k-points) on 16 vCPUs.", "r²SCAN single point, 2 runs (12 atoms, 72 k-points, spin-polarised, light settings): 18 to 20 s each on 4 vCPUs (Intel Xeon).", "r²SCAN single point with band energies, 3 runs (24 atoms, spin-polarised): from 22 s (120 k-points, bands at 45 k-points) to 64 s (120 k-points, bands at 95 k-points) on 16 vCPUs, summing to 1.8 min.", "r²SCAN+SOC single point with band energies, 2 runs (24 atoms, 48 k-points): 21 s (bands at 12 k-points) and 56 s (with a search for the band edges over many further k-points) on 16 vCPUs.", "Together these used 4.0 vCPU-hours."]}}